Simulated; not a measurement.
{"formula": "Ba3SrMg2Te2O12", "space_group": "R3m", "property": "refractive index and optical absorption", "method": {"name": "r²SCAN by independent particles, moved to HSE06's gap, without excitons, local fields, phonons or spin–orbit coupling", "program": "dft", "known_error": "In our tests on 54 crystals with direct gaps over 1.2 eV, it missed the refractive index measured below the gap by 3% on average, while Abbe numbers were about a quarter too high, and absorption near the edge was often only half the measured."}, "notes": ["If p, d or f levels of Te form a band edge, spin–orbit coupling mixes them, which can brighten a weak or forbidden transition, though not one that parity forbids.", "The remaining notes are on the crystal's structure and ground state.", "The gap in r²SCAN is typically 20 to 30% too narrow, by our tests."], "structure": {"cell": {"a": 5.719, "c": 27.992}, "sites": [["Ba", "3a", 0, 0, 0], ["Ba", "3a", 0, 0, 0.2495], ["Ba", "3a", 0, 0, 0.4992], ["Sr", "3a", 0, 0, 0.7498], ["Mg", "3a", 0, 0, 0.1242], ["Mg", "3a", 0, 0, 0.6251], ["Te", "3a", 0, 0, 0.3753], ["Te", "3a", 0, 0, 0.8739], ["O", "9b", 0.1579, 0.8421, 0.8335], ["O", "9b", 0.1608, 0.8392, 0.336], ["O", "9b", 0.1739, 0.8261, 0.0815], ["O", "9b", 0.1741, 0.8259, 0.5807]], "relaxed_in": "r²SCAN", "starting_structure": "a calculated one from the Materials Project"}, "values": {"refractive_index_at_long_wavelengths": 1.89, "electronic_permittivity": 3.57, "refractive_index_at_589_nm": 1.92, "birefringence_at_long_wavelengths": 0.0, "birefringence_at_589_nm": 0.0, "abbe_number": 47, "onset_of_direct_absorption_at_1_per_μm_eV": 4.66, "onset_above_band_gap_eV": 0.61, "onset_of_direct_absorption_at_10_per_μm_eV": 5.83, "direct_absorption_at_589_nm_per_μm": 0, "efficiency_of_an_ideal_solar_cell_0.5_μm_thick_by_direct_absorption_percent": 0.0}, "ground_state": {"method": "r²SCAN", "program": "dft", "energy_above_hull_meV_per_atom": 5, "magnetic_order": "none"}, "notes_on_the_results": {"notes": ["Every transition is moved up by 1.03 eV, which makes the least direct gap 4.05 eV, as in HSE06. That is also its band gap.", "The transition across r²SCAN's least direct gap, at Γ, is forbidden or nearly so: its Kane energy 2|p|²/m is under 0.01 eV. The first transition at that point whose mean Kane energy is 1 eV or more lies 0.60 eV higher.", "Direct absorption that is under 1 per μm, but can still matter in a thick piece, begins at the least direct gap of 4.05 eV.", "The polarisations' onsets lie close together: their spread, from where one reaches 1 per μm to where all do, is 0.02 eV.", "Up to 11 eV, the mean ε₂, smoothed, has peaks of 1.0 at 6.6 eV and 7.3 at 10.8 eV.", "The onsets share the error of HSE06's gap. In our tests on crystals other than halides to which it gave 4 to 6 eV, HSE06 missed 14 measured band gaps by 0.4 eV on average, nearly always too narrow, and 28 edges of absorption by as much, either way."]}, "run_times": {"this_property": ["HSE06 single point with band energies (20 atoms, 25 k-points, bands at 3 k-points): 31 s on 16 vCPUs (AMD EPYC).", "r²SCAN single point with independent-particle optics, 2 runs (20 atoms, 64 k-points): 27 s (1 k-point for the optics, 52 empty bands) and 32 min (78 empty bands) on 4 vCPUs (AMD EPYC).", "Together these used 2.3 vCPU-hours."]}}